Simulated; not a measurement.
{"material": "amorphous Ga₀.₈Si₀.₂O₁.₁₆N₀.₂₉ on monolayer MoTe₂", "family": "amorphous insulators on monolayer channels", "design": {"channel": "MoTe2", "host": "Ga", "guest": "Si", "share": 0.2, "nitrogen": 0.2}, "what": "one cell of amorphous Ga₀.₈Si₀.₂O₁.₁₆N₀.₂₉", "formula": "Ga41N15O59Si10", "method": "Quenched from the melt with the learned potential PET-MAD, which also gave the vibrations, and relaxed with its cell in r²SCAN (our DFT code). The gap with vibrations is from one snapshot, so its difference from the gap at rest is noisy. A gap is at Γ. It passes over one filled level for every 20 anions, and up to as many empty ones that are spread over fewer than ten atoms. The optical permittivity is from r²SCAN in VASP.", "check_against_measurements": {"summary": "This method failed its check, against 20 barriers for holes by photoemission on MoS₂ and WS₂ of one or more layers. A change of insulator was 1.31 eV off (root mean square), where 0.5 was allowed and predicting no change gives 1.28. The values were 1.0 eV off, and the worst, one each of TiO₂ and ZnO, 2.5 eV. Three changes of channel on silica were 0.95 eV off, against 0.57. Six conduction edges by internal photoemission were from 0.4 eV too low to 1.4 eV too high. These figures are from before hydrogen was tethered to the anions in the melt. The channel's gap, which the barrier for electrons subtracts, is unchecked, as are the density, the permittivity and the bonds.", "properties": {}}, "caveats": ["By our own rule, a cell is partly crystallised if its cations' strongest Bragg peak is over half a perfect crystal's. Glassy ones have 0.15 to 0.4 of it, and some lie between.", "The hybrid's gaps of these glasses can miss those of real films by about 2 eV either way. Silica's is 9.9 eV against a measured 8.9 (Afanas'ev and Stesmans, 2000)."], "quench_ps": 15.0, "partly_crystallised": false, "density_g_cm3": 4.214, "optical_permittivity_zz": 3.322, "gap_ev": {"r2scan": 2.553, "hse06": 3.567, "dielectric_dependent_pbe0": 4.769, "dielectric_dependent_pbe0_with_vibrations": 4.547}, "cations": {"Ga": {"anions_around": 4.122, "median_bond_angstrom": 1.886}, "Si": {"anions_around": 4.0, "median_bond_angstrom": 1.663}}, "largest_force_left_ev_angstrom": 0.044, "structure_from_learned_potential": {"lattice_angstrom": [[11.968, 0.0, 0.0], [0.0, 11.968, 0.0], [0.0, 0.0, 11.968]], "sites_fractional": [["Si", 0.7848, 0.3452, 0.2836], ["O", 0.8712, 0.1016, 0.5893], ["N", 0.4115, 0.5614, 0.0213], ["O", 0.1722, 0.2591, 0.9187], ["O", 0.8865, 0.4229, 0.2473], ["O", 0.9022, 0.3433, 0.5938], ["O", 0.3856, 0.7252, 0.7792], ["Ga", 0.0987, 0.6469, 0.3399], ["N", 0.7701, 0.8227, 0.2578], ["Si", 0.878, 0.6696, 0.5127], ["O", 0.2138, 0.3775, 0.0982], ["N", 0.5374, 0.0945, 0.1513], ["N", 0.982, 0.4869, 0.9998], ["N", 0.2926, 0.1141, 0.7033], ["Ga", 0.9976, 0.7836, 0.671], ["O", 0.0318, 0.1614, 0.7628], ["Ga", 0.8467, 0.954, 0.536], ["Ga", 0.8609, 0.4346, 0.9036], ["Si", 0.7212, 0.3043, 0.0337], ["Si", 0.6506, 0.8955, 0.2941], ["O", 0.5235, 0.1156, 0.4477], ["Ga", 0.7327, 0.0907, 0.6883], ["Ga", 0.3701, 0.6064, 0.4127], ["Ga", 0.1876, 0.1871, 0.7864], ["Ga", 0.2385, 0.2189, 0.0643], ["Si", 0.2979, 0.9483, 0.0044], ["Ga", 0.0286, 0.7859, 0.1424], ["O", 0.8137, 0.0178, 0.8004], ["O", 0.649, 0.6765, 0.0904], ["Ga", 0.5859, 0.3374, 0.6548], ["Ga", 0.844, 0.6916, 0.3093], ["Ga", 0.015, 0.2982, 0.6848], ["O", 0.6979, 0.4386, 0.0192], ["O", 0.5237, 0.3691, 0.7879], ["Si", 0.5525, 0.4407, 0.322], ["Si", 0.4608, 0.2371, 0.4503], ["Ga", 0.5691, 0.0748, 0.9989], ["O", 0.7122, 0.7873, 0.8006], ["O", 0.334, 0.0762, 0.0415], ["O", 0.3775, 0.7266, 0.5307], ["Ga", 0.6238, 0.5849, 0.5132], ["O", 0.4695, 0.3097, 0.561], ["Ga", 0.6748, 0.6321, 0.7815], ["N", 0.8583, 0.7946, 0.5843], ["Si", 0.0945, 0.0226, 0.1426], ["O", 0.1811, 0.9371, 0.075], ["Ga", 0.7786, 0.7463, 0.103], ["N", 0.0747, 0.7476, 0.9976], ["O", 0.6584, 0.9565, 0.991], ["N", 0.6936, 0.9625, 0.5989], ["Ga", 0.1949, 0.184, 0.3397], ["Ga", 0.5557, 0.985, 0.5235], ["O", 0.1936, 0.5033, 0.9081], ["Ga", 0.805, 0.2349, 0.5306], ["Ga", 0.493, 0.2601, 0.8825], ["O", 0.3579, 0.9357, 0.2614], ["O", 0.7593, 0.6393, 0.4428], ["O", 0.6219, 0.2282, 0.9754], ["O", 0.9387, 0.9674, 0.4117], ["Ga", 0.4305, 0.6495, 0.8938], ["O", 0.464, 0.9259, 0.6486], ["O", 0.9865, 0.393, 0.8035], ["Ga", 0.1926, 0.4205, 0.2472], ["Ga", 0.0732, 0.9894, 0.4966], ["O", 0.187, 0.8856, 0.4612], ["O", 0.0156, 0.9439, 0.6368], ["O", 0.5746, 0.5989, 0.8873], ["O", 0.3784, 0.2998, 0.978], ["Ga", 0.8216, 0.4638, 0.6499], ["Ga", 0.9671, 0.0266, 0.7646], ["O", 0.4942, 0.1011, 0.859], ["O", 0.5875, 0.8816, 0.4114], ["O", 0.094, 0.5405, 0.2276], ["O", 0.1345, 0.7294, 0.6532], ["O", 0.3851, 0.8552, 0.0619], ["Ga", 0.2467, 0.1887, 0.5756], ["O", 0.131, 0.3187, 0.3353], ["O", 0.6872, 0.4299, 0.3318], ["Ga", 0.9554, 0.5183, 0.154], ["O", 0.8325, 0.2942, 0.9573], ["Ga", 0.6571, 0.147, 0.2248], ["N", 0.9065, 0.6701, 0.1647], ["O", 0.1664, 0.2964, 0.6605], ["Ga", 0.71, 0.8117, 0.6463], ["O", 0.853, 0.8222, 0.9801], ["O", 0.7225, 0.0201, 0.2888], ["O", 0.1003, 0.1464, 0.0955], ["Si", 0.9799, 0.8126, 0.9148], ["O", 0.1486, 0.033, 0.275], ["Ga", 0.5924, 0.5457, 0.0415], ["O", 0.9596, 0.7314, 0.8088], ["N", 0.5099, 0.54, 0.4173], ["Ga", 0.2246, 0.752, 0.5408], ["N", 0.7357, 0.2669, 0.1722], ["O", 0.7826, 0.5157, 0.7941], ["Ga", 0.3144, 0.4387, 0.9917], ["O", 0.6764, 0.4599, 0.5942], ["O", 0.0146, 0.9366, 0.8771], ["N", 0.9798, 0.9403, 0.1582], ["O", 0.3075, 0.9369, 0.8727], ["N", 0.6082, 0.6871, 0.6375], ["O", 0.5282, 0.4875, 0.1939], ["O", 0.9074, 0.579, 0.6053], ["O", 0.317, 0.5091, 0.2837], ["Ga", 0.4005, 0.579, 0.1768], ["Ga", 0.3945, 0.088, 0.1904], ["O", 0.2969, 0.1979, 0.2186], ["Ga", 0.8742, 0.9488, 0.2692], ["Ga", 0.464, 0.7628, 0.6546], ["O", 0.8041, 0.251, 0.3806], ["Ga", 0.0842, 0.3831, 0.9264], ["O", 0.5596, 0.8675, 0.1983], ["N", 0.967, 0.6876, 0.4067], ["N", 0.6945, 0.2292, 0.6425], ["Ga", 0.7523, 0.9052, 0.8913], ["O", 0.3988, 0.7181, 0.2444], ["O", 0.325, 0.2085, 0.4429], ["Si", 0.4296, 0.8387, 0.1902], ["Ga", 0.083, 0.6039, 0.9536], ["Ga", 0.3914, 0.0147, 0.7673], ["O", 0.218, 0.6352, 0.4354], ["O", 0.5027, 0.3121, 0.3419], ["Ga", 0.2131, 0.8952, 0.309], ["O", 0.1435, 0.7718, 0.2504], ["O", 0.1346, 0.1261, 0.4815]]}, "structure_after_r2scan": {"lattice_angstrom": [[12.106, 0.068, 0.225], [0.068, 11.718, 0.32], [0.225, 0.32, 11.94]], "sites_fractional": [["Si", 0.781, 0.3415, 0.2773], ["O", 0.8751, 0.0997, 0.5936], ["N", 0.3418, 0.593, 0.0226], ["O", 0.1652, 0.2618, 0.9112], ["O", 0.8932, 0.4013, 0.2351], ["O", 0.9006, 0.3475, 0.5869], ["O", 0.3877, 0.7317, 0.7764], ["Ga", 0.1032, 0.6352, 0.3493], ["N", 0.7766, 0.815, 0.2638], ["Si", 0.8805, 0.6673, 0.5238], ["O", 0.1968, 0.3808, 0.0964], ["N", 0.5366, 0.0845, 0.1589], ["N", 0.9742, 0.4886, 0.9922], ["N", 0.2959, 0.121, 0.7032], ["Ga", 0.9982, 0.7766, 0.6765], ["O", 0.0319, 0.1648, 0.7535], ["Ga", 0.8496, 0.9543, 0.5371], ["Ga", 0.8508, 0.4331, 0.9114], ["Si", 0.715, 0.2998, 0.041], ["Si", 0.6559, 0.8864, 0.2985], ["O", 0.5469, 0.1248, 0.4193], ["Ga", 0.7313, 0.0829, 0.6918], ["Ga", 0.3764, 0.6133, 0.4033], ["Ga", 0.1838, 0.1915, 0.7801], ["Ga", 0.2343, 0.226, 0.058], ["Si", 0.3072, 0.9512, 0.0099], ["Ga", 0.0404, 0.7772, 0.1461], ["O", 0.8151, 0.0013, 0.7955], ["O", 0.6752, 0.6969, 0.0602], ["Ga", 0.5842, 0.3334, 0.6525], ["Ga", 0.8542, 0.6802, 0.3174], ["Ga", 0.016, 0.3074, 0.6744], ["O", 0.7124, 0.4423, 0.0273], ["O", 0.513, 0.3784, 0.7775], ["Si", 0.5597, 0.4589, 0.3107], ["Si", 0.4693, 0.2428, 0.4376], ["Ga", 0.5687, 0.0807, 0.0032], ["O", 0.7068, 0.7749, 0.807], ["O", 0.3363, 0.0827, 0.0405], ["O", 0.3777, 0.726, 0.5296], ["Ga", 0.6235, 0.5884, 0.5143], ["O", 0.4799, 0.3009, 0.5528], ["Ga", 0.6531, 0.6222, 0.7907], ["N", 0.8608, 0.7932, 0.5929], ["Si", 0.0981, 0.0194, 0.1456], ["O", 0.1897, 0.9351, 0.0808], ["Ga", 0.7972, 0.7515, 0.1112], ["N", 0.0792, 0.7472, 0.9998], ["O", 0.653, 0.9587, 0.9848], ["N", 0.6961, 0.9625, 0.5956], ["Ga", 0.1967, 0.1774, 0.3384], ["Ga", 0.565, 0.9892, 0.5169], ["O", 0.1757, 0.5056, 0.8828], ["Ga", 0.8067, 0.2382, 0.5352], ["Ga", 0.4832, 0.2725, 0.8853], ["O", 0.3604, 0.9345, 0.2687], ["O", 0.7653, 0.6397, 0.4541], ["O", 0.6079, 0.2428, 0.9832], ["O", 0.9412, 0.9706, 0.4102], ["Ga", 0.4148, 0.6612, 0.9032], ["O", 0.4672, 0.9364, 0.642], ["O", 0.9726, 0.3928, 0.7954], ["Ga", 0.196, 0.4168, 0.2478], ["Ga", 0.0761, 0.9816, 0.4912], ["O", 0.1847, 0.8719, 0.4612], ["O", 0.0204, 0.9373, 0.6346], ["O", 0.5549, 0.5931, 0.9097], ["O", 0.3648, 0.3159, 0.9755], ["Ga", 0.8128, 0.4568, 0.659], ["Ga", 0.9654, 0.0295, 0.7518], ["O", 0.4943, 0.1116, 0.861], ["O", 0.5894, 0.8746, 0.418], ["O", 0.0934, 0.5355, 0.2349], ["O", 0.129, 0.709, 0.6567], ["O", 0.3978, 0.8611, 0.0704], ["Ga", 0.252, 0.1904, 0.5693], ["O", 0.1352, 0.315, 0.346], ["O", 0.6934, 0.4474, 0.3081], ["Ga", 0.9648, 0.511, 0.1506], ["O", 0.8237, 0.2831, 0.9607], ["Ga", 0.6368, 0.1439, 0.2502], ["N", 0.9153, 0.6635, 0.1718], ["O", 0.1664, 0.3022, 0.6462], ["Ga", 0.7099, 0.807, 0.6518], ["O", 0.8613, 0.8326, 0.982], ["O", 0.7233, 0.0135, 0.291], ["O", 0.1019, 0.1473, 0.0965], ["Si", 0.9887, 0.8213, 0.9204], ["O", 0.1489, 0.0268, 0.2772], ["Ga", 0.6188, 0.5599, 0.0516], ["O", 0.9724, 0.7247, 0.8241], ["N", 0.5188, 0.5518, 0.4098], ["Ga", 0.2251, 0.7364, 0.5461], ["N", 0.7207, 0.2607, 0.1805], ["O", 0.7618, 0.5053, 0.8002], ["Ga", 0.2864, 0.4543, 0.9827], ["O", 0.6764, 0.4565, 0.5905], ["O", 0.0244, 0.9423, 0.866], ["N", 0.9863, 0.9341, 0.1617], ["O", 0.3201, 0.9371, 0.879], ["N", 0.604, 0.6859, 0.6413], ["O", 0.5292, 0.5128, 0.1803], ["O", 0.9027, 0.5761, 0.6238], ["O", 0.3213, 0.4995, 0.2831], ["Ga", 0.3843, 0.5832, 0.1664], ["Ga", 0.3924, 0.0914, 0.1881], ["O", 0.2936, 0.2021, 0.2139], ["Ga", 0.8769, 0.9453, 0.2712], ["Ga", 0.4625, 0.7686, 0.647], ["O", 0.7878, 0.2534, 0.3869], ["Ga", 0.0715, 0.3851, 0.9125], ["O", 0.5664, 0.8509, 0.2092], ["N", 0.9719, 0.6804, 0.4157], ["N", 0.6985, 0.2293, 0.6533], ["Ga", 0.7468, 0.8914, 0.8948], ["O", 0.3953, 0.7144, 0.252], ["O", 0.3389, 0.2039, 0.4364], ["Si", 0.4359, 0.8396, 0.1995], ["Ga", 0.0675, 0.6133, 0.927], ["Ga", 0.3973, 0.0241, 0.7687], ["O", 0.2246, 0.6247, 0.4388], ["O", 0.5084, 0.3283, 0.3297], ["Ga", 0.2162, 0.885, 0.3093], ["O", 0.1507, 0.7621, 0.2532], ["O", 0.148, 0.116, 0.4824]]}, "run_times": ["r²SCAN and HSE06 on the channel in our DFT code, 2 runs (3 to 12 atoms): 17 to 235 s each on 16 vCPUs (AMD EPYC, Intel Xeon).", "melt, quench and vibrations of the glass with PET-MAD, 6 runs (125 atoms): 1,916 to 2,799 s each on 4 vCPUs (AMD EPYC).", "r²SCAN relaxation of the glass in our DFT code, 6 runs (125 atoms): 270 to 774 s each on 16 vCPUs (AMD EPYC, Intel Xeon).", "levels of the glass in our DFT code, once with HSE06 and twice with dielectric-dependent PBE0, 6 runs (125 atoms): 382 to 780 s each on 16 vCPUs (AMD EPYC).", "melt and quench of the film with PET-MAD, 16 runs (183 atoms): 1,636 to 3,829 s each on 4 vCPUs (AMD EPYC, Intel Xeon).", "relaxation of the sheet on the film with PET-MAD and D3, 16 runs (219 atoms): 461 to 968 s each on 4 vCPUs (AMD EPYC, Intel Xeon).", "r²SCAN+rVV10 relaxation of the stack in our DFT code, 16 runs (219 atoms): 124 to 299 s each on 16 vCPUs (AMD EPYC, Intel Xeon)."]}